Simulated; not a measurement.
{"formula": "AcMgH5", "space_group": "Cmcm", "property": "refractive index and optical absorption", "method": {"name": "r²SCAN by independent particles, moved to HSE06's gap, without excitons, local fields, phonons or spin–orbit coupling", "program": "dft", "known_error": "In our tests on 54 crystals with direct gaps over 1.2 eV, it missed the refractive index measured below the gap by 3% on average, while Abbe numbers were about a quarter too high, and absorption near the edge was often only half the measured."}, "notes": ["The onsets share the error of HSE06's gap. In our tests on 150 semiconductors to which it gave 1 to 4 eV, HSE06 missed the measured gap by 0.3 eV on average, and was up to about 1 eV too narrow in ionic ones.", "Coordinates of k are in the reciprocal axes of the conventional cell.", "The remaining notes are on the crystal's structure and ground state.", "The gap in r²SCAN is typically 20 to 30% too narrow, by our tests."], "values": {"refractive_index_at_long_wavelengths": 2.28, "electronic_permittivity": 5.2, "refractive_index_at_589_nm": 2.39, "refractive_index_at_589_nm_by_polarisation": {"along a": 2.42, "along b": 2.35, "along c": 2.41}, "birefringence_at_long_wavelengths": 0.055, "birefringence_at_589_nm": 0.067, "abbe_number": 15, "onset_of_direct_absorption_at_1_per_μm_eV": 3.36, "onset_above_band_gap_eV": 0.65, "onset_of_direct_absorption_at_10_per_μm_eV": 3.93, "direct_absorption_at_589_nm_per_μm": 0, "efficiency_of_an_ideal_solar_cell_0.5_μm_thick_by_direct_absorption_percent": 2.2}, "structure": {"cell": {"a": 4.575, "b": 12.958, "c": 5.103}, "sites": [["Ac", "4c", 0, 0.1474, 0.25], ["Mg", "4c", 0, 0.4265, 0.25], ["H", "4c", 0, 0.8527, 0.25], ["H", "8e", 0.2442, 0, 0], ["H", "8f", 0, 0.3203, 0.51]], "relaxed_in": "r²SCAN", "starting_structure": "a guess, made by putting other elements into another crystal's structure, and relaxing or resizing it with learned potentials"}, "ground_state": {"method": "r²SCAN", "program": "dft", "energy_above_hull_meV_per_atom": 5, "magnetic_order": "none"}, "notes_on_the_results": {"notes": ["Every transition is moved up by 0.36 eV, which makes the least direct gap 2.77 eV, as in HSE06. The band gap in HSE06 is 2.71 eV, and without phonons nothing is absorbed between the two.", "The transition across r²SCAN's least direct gap, at a point near k = (0.23, 0, 0), is weak: its Kane energy 2|p|²/m is 0.03 eV, as a mean over polarisations (0.00 along a, 0.00 along b and 0.10 along c). The first transition at that point whose mean Kane energy is 1 eV or more lies 2.05 eV higher.", "Direct absorption that is under 1 per μm, but can still matter in a thick piece, begins at the least direct gap of 2.77 eV.", "Some polarisation reaches 1 per μm at 3.27 eV, and at 3.53 eV all of them do, a spread of 0.26 eV. By axis, it is first reached at 3.36 eV along a, 3.53 eV along b and 3.27 eV along c.", "Up to 10 eV, the mean ε₂, smoothed by 0.1 eV, has a peak of 9.6 at 5.5 eV.", "Sunlight (AM1.5G) offers 3.9 mA/cm² above the band gap of 2.71 eV, of which a film 500 nm thick on a mirror, with no reflection at its front, absorbs 1.0 by direct transitions. With only the radiative loss of a perfect absorber with that gap, a film's efficiency would be 2.2%."]}, "run_times": {"this_property": ["HSE06 single point with band energies (14 atoms, 75 k-points, bands at 10 k-points): 24 s on 16 vCPUs (Intel Xeon).", "r²SCAN single point with independent-particle optics, 2 runs (14 atoms, 120 k-points): 13 s (1 k-point for the optics, 44 empty bands) and 3.6 min (61 empty bands, k·p interpolation between the k-points) on 4 vCPUs (Intel Xeon).", "Together these used 22 vCPU-minutes."]}}